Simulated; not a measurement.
{"formula": "RhPoBr", "space_group": "C2/m", "property": "spin–orbit splittings at the band edges", "method": {"name": "r²SCAN with spin–orbit coupling", "program": "dft", "known_error": "In our tests on 11 semiconductors with no atom heavier than tellurium, r²SCAN's split-off energies were typically 5% under the measured ones (in Carrier and Wei, arXiv:cond-mat/0403409), while its gaps are usually too narrow, and its spin splittings have had only one test against measurement (Sakano et al., arXiv:1205.3005)."}, "notes": ["The bands, and so the gap, were made self-consistent with spin–orbit coupling, with no atom moved.", "The crystal has an inversion, which with time reversal keeps every level twofold, so no band's spins are split.", "Coordinates of k are in the reciprocal axes of the conventional cell.", "The remaining notes are on the crystal's structure and ground state.", "Nearly all the compounds of Po from which the hull is built are copies of like elements' compounds, so a missing competing phase is likelier than usual."], "caution": "The crystal's structure or ground state is in some doubt; see the notes after the results.", "values": {"r²SCAN_gap_without_the_coupling_eV": 0.63, "r²SCAN_gap_with_the_coupling_eV": 0.57, "valence_top_at": "near k = (0.98, 0, −0.42)", "conduction_bottom_at": "near k = (0.39, 0.27, 0.3)", "valence_spin_splitting_meV": 0, "valence_spin_splitting_coefficient_α_eV_Å": 0, "conduction_spin_splitting_meV": 0, "conduction_spin_splitting_coefficient_α_eV_Å": 0}, "structure": {"cell": {"a": 13.54, "b": 3.808, "c": 6.889, "beta": 119.09}, "sites": [["Rh", "4i", 0.2501, 0, 0.2459], ["Po", "4i", 0.1328, 0, 0.4642], ["Br", "4i", 0.3729, 0, 0.0434]], "relaxed_in": "r²SCAN+rVV10", "starting_structure": "a calculated one, made by putting other elements into a structure from the Materials Project or the Crystallography Open Database, with its cell estimated from like compounds, by learned potentials and a fit to DFT's volumes"}, "ground_state": {"method": "r²SCAN+rVV10", "program": "dft", "energy_above_hull_meV_per_atom": 0, "magnetic_order": "none"}, "notes_on_the_results": {"notes": ["Without the coupling, neither edge is a threefold level that lies clear of the other bands, so no split-off energy is given.", "The remaining notes are on the crystal's structure and ground state.", "In our tests on compounds of Rh, Ir, Pd, Pt or Au with oxygen or a halogen, so narrow a gap in r²SCAN+rVV10 was typically 45 to 65% narrower than HSE06's, which may itself be too wide."]}, "run_times": {"this_property": ["r²SCAN single point, 2 runs (6 atoms): 9 s (60 k-points) and 19 s (240 k-points) on 4 vCPUs (Intel Xeon).", "r²SCAN single point with band energies (6 atoms, 144 k-points, bands at 216 k-points): 12 s on 16 vCPUs (Intel Xeon).", "r²SCAN single point with band energies, 2 runs (6 atoms, 144 k-points): 19 s (bands at 23 k-points) and 23 s (bands at 37 k-points) on 4 vCPUs (Intel Xeon).", "r²SCAN+SOC single point with band energies (6 atoms, 96 k-points, with a search for the band edges over many further k-points): 3.3 min on 16 vCPUs (Intel Xeon).", "Together these used 61 vCPU-minutes."]}}